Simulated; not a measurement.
{"formula": "Ba2LaGaSe5", "space_group": "P-1", "property": "refractive index and optical absorption", "method": {"name": "r²SCAN+rVV10 by independent particles, moved to HSE06's gap, without excitons, local fields, phonons or spin–orbit coupling", "program": "dft", "known_error": "In our tests on 54 crystals with direct gaps over 1.2 eV, it missed the refractive index measured below the gap by 3% on average, while Abbe numbers were about a quarter too high, and absorption near the edge was often only half the measured."}, "notes": ["r²SCAN+rVV10 misplaces the f levels of La, so the transitions from or to them are unreliable.", "The onsets share the error of HSE06's gap. In our tests on 150 semiconductors to which it gave 1 to 4 eV, HSE06 missed the measured gap by 0.3 eV on average, and was up to about 1 eV too narrow in ionic ones.", "Coordinates of k are in the reciprocal axes of the conventional cell.", "The remaining notes are on the crystal's structure and ground state.", "The gap in r²SCAN+rVV10 is typically 20 to 30% too narrow, by our tests."], "caution": "Some of these results are doubtful; see the notes after them.", "structure": {"cell": {"a": 7.316, "b": 8.922, "c": 9.604, "alpha": 103.99, "beta": 102.88, "gamma": 107.94}, "sites": [["Ba", "2i", 0.1353, 0.4789, 0.2997], ["Ba", "2i", 0.1652, 0.9931, 0.298], ["La", "2i", 0.4962, 0.2338, 0.9959], ["Ga", "2i", 0.3006, 0.3687, 0.6837], ["Se", "2i", 0.0154, 0.7641, 0.51], ["Se", "2i", 0.1899, 0.9046, 0.9431], ["Se", "2i", 0.1958, 0.4018, 0.9154], ["Se", "2i", 0.479, 0.6437, 0.6794], ["Se", "2i", 0.488, 0.1878, 0.6737]], "relaxed_in": "r²SCAN+rVV10", "starting_structure": "a guess, made by putting other elements into another crystal's structure, and relaxing or resizing it with learned potentials"}, "values": {"refractive_index_at_long_wavelengths": 2.4, "electronic_permittivity": 5.77, "refractive_index_at_589_nm": 2.55, "refractive_index_at_589_nm_by_polarisation": {"at 31° from a": 2.53, "at 46° from c": 2.54, "along b": 2.59}, "birefringence_at_long_wavelengths": 0.05, "birefringence_at_589_nm": 0.062, "abbe_number": null, "onset_of_direct_absorption_at_1_per_μm_eV": 3.2, "onset_above_band_gap_eV": 0.67, "onset_of_direct_absorption_at_10_per_μm_eV": 3.55, "direct_absorption_at_589_nm_per_μm": 0, "efficiency_of_an_ideal_solar_cell_0.5_μm_thick_by_direct_absorption_percent": 2.6}, "ground_state": {"method": "r²SCAN+rVV10", "program": "dft", "energy_above_hull_meV_per_atom": 8, "magnetic_order": "none"}, "notes_on_the_results": {"notes": ["Every transition is moved up by 0.45 eV, which makes the least direct gap 2.81 eV, as in HSE06. The band gap in HSE06 is 2.53 eV, and without phonons nothing is absorbed between the two.", "The transition across r²SCAN+rVV10's least direct gap, at a point near k = (−0.5, 0.03, 0.38), is weak: its Kane energy 2|p|²/m is 0.01 eV, as a mean over polarisations. The first transition at that point whose mean Kane energy is 1 eV or more lies 0.71 eV higher.", "Direct absorption that is under 1 per μm, but can still matter in a thick piece, begins at the least direct gap of 2.81 eV.", "Some polarisation reaches 1 per μm at 3.17 eV, and at 3.32 eV all of them do, a spread of 0.15 eV. The first polarisation lies at 49° from b and the last at 19° from a, 89° apart.", "Up to 10 eV, the mean ε₂, smoothed, has peaks of 7.1 at 4.7 eV and 11 at 6.3 eV.", "The mean index rises by 0.1309 from 656 to 486 nm, for an Abbe number of 11.9, which doesn't count, since with phonons the crystal would absorb some of that light across its indirect gap.", "Sunlight (AM1.5G) offers 5.8 mA/cm² above the band gap of 2.53 eV, of which a film 500 nm thick on a mirror, with no reflection at its front, absorbs 1.3 by direct transitions. With only the radiative loss of a perfect absorber with that gap, a film's efficiency would be 2.6%.", "Spin–orbit coupling, which is left out, narrows the band gap by 0.08 eV, and may move the onsets by as much.", "The remaining notes are on the crystal's structure and ground state.", "The crystal lies 8 meV per atom above another structure of this formula, one from OQMD in space group Pnma."]}, "run_times": {"this_property": ["HSE06 single point with band energies (18 atoms, 24 k-points, bands at 5 k-points): 55 s on 32 vCPUs (AMD EPYC).", "r²SCAN+rVV10 single point with independent-particle optics, 2 runs (18 atoms, 36 k-points): 33 s (1 k-point for the optics, 79 empty bands) and 15 min (140 empty bands) on 16 vCPUs (AMD EPYC).", "Together these used 4.6 vCPU-hours."]}}